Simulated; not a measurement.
{"formula": "MgAl2Si2", "space_group": "P-3m1", "property": "surface energy and work function", "of": {"face": "(1 0 -1 0)", "termination": "half a plane of Mg, with AlSi at 1.17 Å beneath it as cut"}, "method": {"name": "r²SCAN on a slab", "program": "dft", "known_error": "In our r²SCAN tests, work functions were 0.2 eV too low on average and up to 0.7 (37 faces of 16 crystals), and five elements' mean surface energies within 21% of measurement; compounds' are untested."}, "notes": ["The surface stress is rough: in our test on one face of a metal, it went from 0.8 to 1.9 N/m with the mesh and the thickness.", "The cut leaves half of one plane on each side, and a face that ends in a whole plane can have very different values.", "The cut breaks 11.1 Mg–Si (2.86 Å), 7.4 Al–Si (2.48 Å) and 3.7 Al–Al (2.95 Å) bonds per nm², besides 11.1 Mg–Al (3.39 Å) contacts, for the two new faces together.", "The slab is bare and stoichiometric. A learned potential (PET-OMat) chose its cut and starting positions, from which r²SCAN relaxed it. A reconstruction may have been missed, and no other thickness was tried."], "structure": {"cell": {"a": 4.065, "c": 6.668}, "sites": [["Mg", "1a", 0, 0, 0], ["Al", "2d", "1/3", "2/3", 0.3661], ["Si", "2d", "1/3", "2/3", 0.7543]], "relaxed_in": "r²SCAN", "starting_structure": "a calculated one from the Materials Project", "slab": {"atoms": 40, "thickness_A": 14.1, "surface_cell": {"a": 6.67, "b": 8.13, "gamma": 90.0}}}, "values": {"surface_energy_J_per_m2": 0.96, "work_function_eV": 3.69, "tensile_surface_stress_averaged_over_directions_N_per_m": -0.2, "outer_atoms_move_out_from_slab_middle_A": {"Mg": -0.51}}, "ground_state": {"method": "r²SCAN", "program": "dft", "energy_above_hull_meV_per_atom": 38, "magnetic_order": "none"}, "notes_on_the_results": {"notes": ["Another cut of this face gives 1.08 J/m², as the mean of its two sides."]}, "run_times": {"this_property": ["The learned potential PET-OMat, first guess at the structure, which DFT may not use (5 atoms): 8 s on 4 vCPUs (AMD EPYC).", "The learned potential PET-OMat, screening and relaxations of candidate slabs, 3 runs (at most 112 atoms): from 45 s (1 face) to 6.8 min (12 faces) on 16 vCPUs, summing to 8.4 min.", "r²SCAN relaxation in a fixed cell, 4 runs (cell with vacuum): from 18 s (20 atoms, 54 k-points, 6 steps) to 32 s (40 atoms, 30 k-points, 5 steps) on 16 vCPUs (AMD EPYC), summing to 92 s.", "r²SCAN single point, 6 runs: from 18 s (20 atoms, 112 k-points, cell with vacuum) to 27 s (40 atoms, 63 k-points, cell with vacuum) on 16 vCPUs, summing to 2.4 min.", "r²SCAN single point, 2 runs (5 atoms): 37 s (2,058 k-points) and 47 s (2,394 k-points) on 4 vCPUs (AMD EPYC).", "Together these used 3.4 vCPU-hours.", "These runs were for 4 cuts of its faces together."]}}